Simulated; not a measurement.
{"title": "Co-reactant's ligand exchange, on α-cristobalite SiO₂(101) with 4.9 single silanols per nm²: first BCl₃ binds at O–H and loses Cl as HCl; then H₂O replaces the grafted group's Cl with OH, releasing HCl; and in this step H₂O replaces the grafted group's Cl with OH, releasing HCl", "sort": "co-reactant's ligand exchange", "process": "Steps of this sort occur in a co-reactant's half-cycle of atomic layer deposition. These molecules and this surface are one of many combinations that were calculated for comparison, and need not be a working process.", "equation": "O–BCl(OH)* + H₂O → O–B(OH)₂* + HCl", "notation": "A star marks what is bound to the surface. The atoms before a grafted atom count the surface's hydrogens that its ligands have taken, and it may be bonded to more.", "surface": "α-cristobalite SiO₂(101) with 4.9 single silanols per nm², carrying the product of O–H* + BCl₃ → O–BCl₂* + HCl, and then of O–BCl₂* + H₂O → O–BCl(OH)* + HCl. Its B atom is bonded to one O of the face's own", "molecules": ["BCl₃, boron trichloride", "H₂O, water", "HCl, hydrogen chloride"], "series": [{"series": "on α-cristobalite SiO₂(101) with 4.9 single silanols per nm²: first MCl₃ binds at O–H and loses Cl as HCl; then H₂O replaces the grafted group's Cl with OH, releasing HCl; and in this step H₂O replaces the grafted group's Cl with OH, releasing HCl", "what_changes": "the central atom M", "here": "B"}, {"series": "on α-cristobalite SiO₂(101) with 4.9 single silanols per nm²: H₂O replaces one Cl of grafted BCl₃ after another", "what_changes": "the number of ligands already replaced", "here": 1}], "method": {"slab": "The slab was cut from the bulk crystal, with two sheets of tetrahedra. Its lowest layers are held at the bulk's places, and their cut bonds are capped with H. Its top was annealed with the learned potential PET-MAD-S 1.6, and r²SCAN+rVV10 then chose among several forms. The cell has r²SCAN+rVV10's own lattice constants. For this record DFT relaxed all but the 40 held atoms of the slab's 115 (BSi₃₂H₁₆O₆₅Cl), in a periodic cell of 12.86 by 12.86 Å at 99° (1.63 nm²) that is 25 Å high. Any DFT that went into making the slab beforehand, as for its lattice constants, was done in our DFT code, another plane-wave PAW code.", "dft": "Plane-wave PAW DFT in VASP 6.6.1, with a cutoff of 500 eV, the Γ point alone, Gaussian smearing of 0.01 eV and a dipole correction. Each gas is one molecule in a box, at the same cutoff. The PAW datasets are VASP's B_GW, Cl_h, H_GW, O_GW_new and Si, whose projectors are applied in real space on slabs. Structures were converged on r²SCAN+rVV10's own forces, to 0.03 eV/Å unless a doubt says otherwise, by our optimiser, in which a learned potential only chooses the next point. Each energy is then a single point from a fresh start, with its total moment held at a whole number. Where a closed shell on a slab had orbitals that polarise easily, or a narrow gap, a start with opposed moments was tried too, and a triplet if that won, if the gap was narrow or, in r²SCAN+rVV10, if one atom had filled and empty levels close together. A molecule with a small gap was tried at other total moments. Other methods began from r²SCAN+rVV10's moments, and on a slab kept an open shell's total. The lowest state is given, and that search can miss a lower one. The values in HSE06-D3(BJ), rev-vdW-DF2 and RPBE are such single points on r²SCAN+rVV10's structures, and not those methods' own minima or saddles. RPBE has no dispersion term, so can put a state that dispersion binds, as it does a large adsorbed molecule, far too high. Short launches in RPBE start each run, seed its spins, and print the charges of r²SCAN+rVV10's orbitals, which they then hold still. Their energies and forces, of which VASP can warn, aren't used.", "search": "Paths were searched with the potential PET-MAD (PET-MAD-S 1.6, learned from r²SCAN without spin), with D3(BJ) added. From 3 choices of reacting atoms it relaxed 205 poses with the bonds half made, tried to climb from 26 of them to saddles, and drove the bonds from 20 other starts, and found 41 paths, repeats included. The choices were of these sorts: at the grafted B, with the molecule's hydrogen going straight to the Cl; at the grafted B, with the molecule's proton passed on by an OH bonded to one Si. A second learned potential made 143 further searches for saddles and relaxed 200 poses of the adsorbed gas. The path that is given began as the second potential's proposal. 6 of the lowest paths were then tried in DFT. The record gives one that runs downhill from the gas if there is one, and otherwise the lowest, preferring those without side reactions. Each saddle has a negative curvature in DFT, and was followed down on both sides. A lower path, or another reaction altogether, may exist. Any barrier between the gas and the path's start wasn't searched for in DFT.", "clusters": "A value “on a cluster” is the slab's in HSE06-D3(BJ), plus the named method's less HSE06-D3(BJ)'s on H8BClO4Si, which is cut from each structure around the reacting atoms, with H on its 4 cut bonds. A gas is its own cluster. Those runs are PySCF's, all-electron and scalar-relativistic (X2C), with density fitting and no counterpoise correction. The functionals are in x2c-TZVPPall with added diffuse functions, and the VV10 and rVV10 terms are evaluated on densities that were converged without them. CCSD(T) is on restricted Hartree–Fock orbitals in x2c-TZVPPall, with a frozen core, and without the empty natural orbitals that MP2 and HSE06 hardly fill. MP2 adds those orbitals and the step to x2c-QZVPPall with diffuse functions, without extrapolating. Whatever the cluster leaves out, such as most of a molecule's binding by dispersion, stays the hybrid's. As a test of the cut, the change from r²SCAN+rVV10 to HSE06-D3(BJ) in the barrier differs by 0.00 eV between cluster and slab, or 0% of that value. In six other cases, ωB97M-V's values on a cluster lay a mean 0.07 eV (6%) from its values on the whole slab in our DFT code, mostly binding more, and 0.19 eV (25%) for one adsorption.", "zero_point_terms": "They are harmonic, from the vibrations of 11 atoms at and around the reacting bonds, with all the others held. Each is for r²SCAN+rVV10's own states, and needn't suit a method whose value is between others. DFT's are from central differences of 0.03 Å, which soften the turning of an X–H, so that a free H₂'s or HF's reads up to about 200i cm⁻¹. "}, "known_errors": ["This sort of step missed our check against measurements. Against 4 measured apparent activation energies, of silanes with silica's OH and of water with Al–CH₃, with zero-point terms added, r²SCAN+rVV10 was off by 0.27 eV on average (31% of their mean size), and too low in 2. On the same structures the error was 0.26 eV (30%) in HSE06-D3(BJ), 0.28 eV (33%) in rev-vdW-DF2, 0.48 eV (56%) in RPBE. Of 5 differences over 0.3 eV between those cases, r²SCAN+rVV10 had the right sign in 3, and was off by 0.45 eV (55%) on average. One reference was measured in supercritical CO₂, and one is our slope through two measured rates. No barrier of a metal precursor, or on a nitride, was checked. As a rough test of energies, one molecule's ligand exchanges in r²SCAN+rVV10 released this share of a whole cycle's measured heat, which includes the film's condensation: 72% for Al₂O₃. These checks, and any counts of repeated searches, are from calculations in our DFT code, another code. On our DFT code's structures for 81 cases, VASP's barriers and energies differed from that code's by a mean 0.016 eV in r²SCAN+rVV10 (1.4% of their mean size), by 0.009 eV or less in HSE06-D3(BJ) and RPBE (under 1%), and by 0.031 eV in rev-vdW-DF2 (3%). In the 38 quickest of 64 cases that were repeated whole, r²SCAN+rVV10's values differed by a median 0.013 eV (1%). But three of those searches ended with another path or site, and had values up to fourfold, or 1.5 eV, apart.", "In 97 random steps of this kind, searched with one potential, a second search with twice the tries found a path more than 0.1 eV lower, or one with no barrier, in 16, where barriers averaged 0.9 eV. Three slower ones hadn't ended, and neither search can find a mechanism that wasn't among its routes.", "In our DFT code, a finer k-mesh moved barriers and reaction energies by under 0.01 eV on average (under 1%), and by 0.17 eV at most.", "Energies are electronic ones, extrapolated to no smearing, with no zero-point, thermal or entropy terms and no spin–orbit coupling. They hold for this slab and coverage, and the slab's size wasn't varied for this case."], "reacting_bonds": {"site_and_mechanism": "at the grafted B, with the molecule's proton passed on by an OH bonded to one Si", "bonds_to_form": ["B111–O116", "H117–O105", "H114–Cl112"], "bonds_to_break": ["O116–H117", "O105–H114"], "bonds_free_to_break_or_stay": ["B111–Cl112"]}, "outcome": "One saddle was found on the path. The path's largest rise is from the path's end to the products apart.", "values": [{"quantity": "barrier", "definition": "The energy of the saddle less that of the adsorbed complex. The path itself starts 0.10 eV above the latter, and no barrier between those two was calculated.", "eV": {"r²SCAN+rVV10": 0.43, "CCSD(T) on a cluster": 0.74, "HSE06-D3(BJ)": 0.54, "rev-vdW-DF2": 0.43, "RPBE": 0.64, "ωB97M-V on a cluster": 0.64}, "agreement": "The slab's 3 methods with dispersion span 0.11 eV, or 26% of r²SCAN+rVV10's value.", "zero_point_term_to_add_eV": {"r²SCAN+rVV10": -0.15}}, {"quantity": "saddle's energy from the gas", "definition": "The energy of the saddle less that of the reactants apart. It's negative where the saddle lies below the gas's level.", "eV": {"r²SCAN+rVV10": -0.32, "CCSD(T) on a cluster": 0.0, "HSE06-D3(BJ)": -0.2, "rev-vdW-DF2": -0.26, "RPBE": 0.25, "ωB97M-V on a cluster": -0.09}, "agreement": "The slab's 3 methods with dispersion agree on the sign, and span 0.12 eV, or 38% of r²SCAN+rVV10's value. RPBE, without dispersion, has the opposite sign to r²SCAN+rVV10.", "zero_point_term_to_add_eV": {"r²SCAN+rVV10": -0.03}}, {"quantity": "reverse barrier", "definition": "The energy of the saddle less that of the path's end.", "eV": {"r²SCAN+rVV10": 0.58, "CCSD(T) on a cluster": 0.75, "HSE06-D3(BJ)": 0.64, "rev-vdW-DF2": 0.58, "RPBE": 0.72, "ωB97M-V on a cluster": 0.66}, "agreement": "The slab's 3 methods with dispersion span 0.06 eV, or 10% of r²SCAN+rVV10's value.", "zero_point_term_to_add_eV": {"r²SCAN+rVV10": -0.06}}, {"quantity": "largest rise", "definition": "Each method's own largest rise from one state to a later one, between the reactants and the products, among the states that it calculated. In r²SCAN+rVV10 it's from the path's end to the products apart.", "eV": {"r²SCAN+rVV10": 0.48, "CCSD(T) on a cluster": 0.74, "HSE06-D3(BJ)": 0.54, "rev-vdW-DF2": 0.45, "RPBE": 0.64, "ωB97M-V on a cluster": 0.64}, "agreement": "The slab's 3 methods with dispersion span 0.09 eV, or 19% of r²SCAN+rVV10's value.", "zero_point_term_to_add_eV": {"r²SCAN+rVV10": -0.04}}, {"quantity": "adsorption energy", "definition": "The energy of the adsorbed complex less that of the reactants apart. It's negative where the gas binds, before it reacts. Only places near the reacting sites were searched.", "eV": {"r²SCAN+rVV10": -0.75, "CCSD(T) on a cluster": -0.74, "HSE06-D3(BJ)": -0.74, "rev-vdW-DF2": -0.69, "RPBE": -0.38, "ωB97M-V on a cluster": -0.74}, "agreement": "The slab's 3 methods with dispersion agree on the sign, and span 0.06 eV, or 8% of r²SCAN+rVV10's value. RPBE, without dispersion, has the same sign as r²SCAN+rVV10.", "zero_point_term_to_add_eV": {"r²SCAN+rVV10": 0.12}}, {"quantity": "reaction energy", "definition": "The energy of the products apart less that of the reactants apart. It's negative where the step releases energy. The surface after was relaxed from this path's end, and may not be in its lowest form.", "eV": {"r²SCAN+rVV10": -0.42, "CCSD(T) on a cluster": -0.42, "HSE06-D3(BJ)": -0.37, "rev-vdW-DF2": -0.39, "RPBE": -0.37, "ωB97M-V on a cluster": -0.41}, "agreement": "The slab's 3 methods with dispersion agree on the sign, and span 0.05 eV, or 12% of r²SCAN+rVV10's value. RPBE, without dispersion, has the same sign as r²SCAN+rVV10.", "zero_point_term_to_add_eV": {"r²SCAN+rVV10": 0.0}}, {"quantity": "reaction energy before anything leaves", "definition": "The energy of the path's end less that of the reactants apart.", "eV": {"r²SCAN+rVV10": -0.91, "CCSD(T) on a cluster": -0.75, "HSE06-D3(BJ)": -0.84, "rev-vdW-DF2": -0.84, "RPBE": -0.47, "ωB97M-V on a cluster": -0.76}, "agreement": "The slab's 3 methods with dispersion agree on the sign, and span 0.07 eV, or 8% of r²SCAN+rVV10's value. RPBE, without dispersion, has the same sign as r²SCAN+rVV10.", "zero_point_term_to_add_eV": {"r²SCAN+rVV10": 0.04}}, {"quantity": "desorption energy of what leaves", "definition": "The energy of the products apart less that of the path's end. It includes the surface's relaxation afterwards, and no barrier to it was searched for.", "eV": {"r²SCAN+rVV10": 0.48, "CCSD(T) on a cluster": 0.32, "HSE06-D3(BJ)": 0.47, "rev-vdW-DF2": 0.45, "RPBE": 0.1, "ωB97M-V on a cluster": 0.35}, "agreement": "The slab's 3 methods with dispersion agree on the sign, and span 0.03 eV, or 6% of r²SCAN+rVV10's value. RPBE, without dispersion, has the same sign as r²SCAN+rVV10.", "zero_point_term_to_add_eV": {"r²SCAN+rVV10": -0.04}}], "rate_constants": {"about": "log₁₀ of rates in s⁻¹ over one saddle at one site, by harmonic transition-state theory. Each takes its method's energies, and r²SCAN+rVV10's quantum vibrations of the atoms that the zero-point terms cover, with those under 50 cm⁻¹ raised to that. The spread is that of the methods with dispersion. It isn't the whole error, since tunnelling, other paths, anharmonic motion and the other atoms' entropy are left out. None is given where a barrier is too low for the theory, or from a molecule that the method binds by under 3kT. They haven't been checked against measurements, and aren't rates of growth or etching.", "tables": [{"of": "From the gas over the saddle. It's for a free site and an ideal gas at 1 Torr, and holds while adsorbed molecules mostly desorb again. None is given where they would mostly fill the site.", "rates": [{"celsius": 100, "log10_per_second": {"r²SCAN+rVV10": null, "CCSD(T) on a cluster": 2.3, "HSE06-D3(BJ)": 5.0, "rev-vdW-DF2": null, "RPBE": -1.1, "ωB97M-V on a cluster": 3.6}}, {"celsius": 200, "log10_per_second": {"r²SCAN+rVV10": null, "CCSD(T) on a cluster": 2.0, "HSE06-D3(BJ)": 4.2, "rev-vdW-DF2": 4.9, "RPBE": -0.6, "ωB97M-V on a cluster": 3.1}}, {"celsius": 300, "log10_per_second": {"r²SCAN+rVV10": 4.8, "CCSD(T) on a cluster": 1.9, "HSE06-D3(BJ)": 3.7, "rev-vdW-DF2": 4.3, "RPBE": -0.3, "ωB97M-V on a cluster": 2.8}, "spread_in_decades": 2.9}, {"celsius": 400, "log10_per_second": {"r²SCAN+rVV10": 4.3, "CCSD(T) on a cluster": 1.8, "HSE06-D3(BJ)": 3.4, "rev-vdW-DF2": 3.8, "RPBE": 0.0, "ωB97M-V on a cluster": 2.6}, "spread_in_decades": 2.5}]}, {"of": "From the adsorbed complex over the saddle. The molecule can desorb instead, so this doesn't rank gases by how readily they react.", "rates": [{"celsius": 100, "log10_per_second": {"r²SCAN+rVV10": 8.6, "CCSD(T) on a cluster": 4.3, "HSE06-D3(BJ)": 7.0, "rev-vdW-DF2": 8.5, "RPBE": 5.7, "ωB97M-V on a cluster": 5.6}, "spread_in_decades": 4.3}, {"celsius": 200, "log10_per_second": {"r²SCAN+rVV10": 9.3, "CCSD(T) on a cluster": 5.9, "HSE06-D3(BJ)": 8.1, "rev-vdW-DF2": 9.3, "RPBE": 7.1, "ωB97M-V on a cluster": 7.0}, "spread_in_decades": 3.4}, {"celsius": 300, "log10_per_second": {"r²SCAN+rVV10": 9.8, "CCSD(T) on a cluster": 7.0, "HSE06-D3(BJ)": 8.8, "rev-vdW-DF2": 9.8, "RPBE": 7.9, "ωB97M-V on a cluster": 7.9}, "spread_in_decades": 2.8}, {"celsius": 400, "log10_per_second": {"r²SCAN+rVV10": 10.1, "CCSD(T) on a cluster": 7.8, "HSE06-D3(BJ)": 9.3, "rev-vdW-DF2": 10.1, "RPBE": 8.6, "ωB97M-V on a cluster": 8.5}, "spread_in_decades": 2.3}]}, {"of": "Backwards from the path's end over the saddle. The molecule can desorb instead, so this doesn't rank gases by how readily they react.", "rates": [{"celsius": 100, "log10_per_second": {"r²SCAN+rVV10": 5.2, "CCSD(T) on a cluster": 2.9, "HSE06-D3(BJ)": 4.3, "rev-vdW-DF2": 5.2, "RPBE": null, "ωB97M-V on a cluster": 4.1}, "spread_in_decades": 2.3}, {"celsius": 200, "log10_per_second": {"r²SCAN+rVV10": 6.7, "CCSD(T) on a cluster": 4.9, "HSE06-D3(BJ)": 6.0, "rev-vdW-DF2": 6.7, "RPBE": null, "ωB97M-V on a cluster": 5.8}, "spread_in_decades": 1.8}, {"celsius": 300, "log10_per_second": {"r²SCAN+rVV10": 7.6, "CCSD(T) on a cluster": 6.2, "HSE06-D3(BJ)": 7.1, "rev-vdW-DF2": 7.7, "RPBE": null, "ωB97M-V on a cluster": 6.9}, "spread_in_decades": 1.5}, {"celsius": 400, "log10_per_second": {"r²SCAN+rVV10": 8.3, "CCSD(T) on a cluster": 7.1, "HSE06-D3(BJ)": 7.9, "rev-vdW-DF2": 8.3, "RPBE": null, "ωB97M-V on a cluster": 7.7}, "spread_in_decades": 1.2}]}]}, "notes": ["A separate search over sites and conformers found no product of this equation alone that lies more than 0.05 eV below this path's.", "HSE06-D3(BJ)'s exact exchange is on VASP's coarser grid (PRECFOCK = Fast). "], "states": {"about": "All of these are r²SCAN+rVV10's, unless a key names another method. An atom's number is its place in the cell, and a bonded neighbour is any atom within about 1.3 times the sum of the covalent radii, which at a saddle can be a mere contact. Energies count from the surface before the step, with any arriving gas far away. An imaginary wavenumber is from DFT's curvature along a direction that the optimiser's model gave, so its size is roughly a lower limit. Stiff vibrations are the harmonic ones above 1300 cm⁻¹, of the atoms around the reacting bonds alone. A slab's gap and edges are those of the whole thin slab at its k-points, surface states and underside included, so they aren't the material's own. Where a molecule has no bound empty level, its LUMO is a state of its box. The dipole is the whole cell's, and is positive where its positive end is on top. Bader's charges are from VASP's smooth valence density, in basins that critic2 found, and in tests lay up to 0.23 e from those of our DFT code (about 6% of Si's, and 10% of H's). ", "in_order": [{"state": "the surface before the step", "is": "a minimum", "lengths_Å": {"H114–Cl112": 3.15, "O105–H114": 0.97, "B111–Cl112": 1.78}, "stiff_vibrations_per_cm": [1434, 3469, 3699], "bonded_neighbours_Å": {"O105": "H114 0.97, Si82 1.61", "B111": "O98 1.34, O113 1.35, Cl112 1.78", "Cl112": "B111 1.78", "H114": "O105 0.97"}, "bader_charges_e": {"O105": -1.5, "B111": 2.31, "Cl112": -0.72, "H114": 0.7}, "gap_eV": {"r²SCAN+rVV10": 6.58, "HSE06-D3(BJ)": 7.5}, "band_edges_from_the_vacuum_eV": {"r²SCAN+rVV10": {"highest_filled": -8.22, "lowest_empty": -1.65}, "HSE06-D3(BJ)": {"highest_filled": -8.99, "lowest_empty": -1.48}}, "dipole_e_Å": -0.2}, {"state": "the arriving gas", "is": "a molecule of H₂O", "lengths_Å": {"O116–H117": 0.96}, "stiff_vibrations_per_cm": [1629, 3778, 3882], "bonded_neighbours_Å": {"O116": "H117 0.96, H118 0.96", "H117": "O116 0.96"}, "bader_charges_e": {"O116": -1.25, "H117": 0.62}, "homo_lumo_gap_eV": {"r²SCAN+rVV10": 7.19, "HSE06-D3(BJ)": 7.95}}, {"state": "the adsorbed complex", "is": "a minimum off the path, the lowest that was found with the gas whole, which may lie at another site", "energy_eV": -0.75, "lengths_Å": {"O116–H117": 0.97, "O116–H108": 1.6, "H118–O97": 1.79}, "stiff_vibrations_per_cm": [1436, 1657, 3266, 3547, 3634, 3754], "bonded_neighbours_Å": {"O97": "H101 0.96, Si73 1.64", "H108": "O104 1.00", "O116": "H117 0.97, H118 0.98", "H117": "O116 0.97", "H118": "O116 0.98"}, "bader_charges_e": {"O97": -1.47, "H108": 0.71, "O116": -1.31, "H117": 0.66, "H118": 0.67, "sum over the atoms from the gas": 0.02}, "gap_eV": {"r²SCAN+rVV10": 6.46, "HSE06-D3(BJ)": 7.36}, "dipole_e_Å": -0.2}, {"state": "the path's start", "is": "a minimum", "energy_eV": -0.65, "lengths_Å": {"B111–O116": 1.61, "H117–O105": 1.75, "H114–Cl112": 2.29, "O116–H117": 0.99, "O105–H114": 0.97, "B111–Cl112": 1.97}}, {"state": "the saddle", "is": "a saddle", "energy_eV": -0.32, "lengths_Å": {"B111–O116": 1.46, "H117–O105": 1.24, "H114–Cl112": 1.76, "O116–H117": 1.18, "O105–H114": 1.07, "B111–Cl112": 2.91}, "angles_deg": {"H117–O116–B111": 115, "Cl112–B111–O116": 86, "O116–H117–O105": 166, "H114–O105–H117": 94, "O105–H114–Cl112": 159, "B111–Cl112–H114": 76}, "imaginary_wavenumber_per_cm": 334, "stiff_vibrations_per_cm": [1342, 1512, 1708, 2210, 3306, 3824], "bonded_neighbours_Å": {"O105": "H114 1.07, H117 1.24, Si82 1.64", "B111": "O113 1.34, O98 1.34, O116 1.46", "Cl112": "none", "H114": "O105 1.07", "O116": "H118 0.99, H117 1.18, B111 1.46", "H117": "O116 1.18, O105 1.24"}, "bader_charges_e": {"O105": -1.46, "B111": 2.4, "Cl112": -0.71, "H114": 0.64, "O116": -1.45, "H117": 0.67}, "gap_eV": {"r²SCAN+rVV10": 5.26, "HSE06-D3(BJ)": 6.07}, "dipole_e_Å": -0.25}, {"state": "the path's end", "is": "a minimum", "energy_eV": -0.91, "lengths_Å": {"B111–O116": 1.38, "H117–O105": 0.99, "H114–Cl112": 1.4, "O116–H117": 1.68, "O105–H114": 1.4, "B111–Cl112": 4.44}, "stiff_vibrations_per_cm": [1350, 1461, 1541, 3181, 3508, 3786], "bonded_neighbours_Å": {"O105": "H117 0.99, Si82 1.64", "B111": "O113 1.35, O98 1.36, O116 1.38", "Cl112": "H114 1.40", "H114": "Cl112 1.40", "O116": "H118 0.98, B111 1.38", "H117": "O105 0.99"}, "bader_charges_e": {"O105": -1.46, "B111": 2.39, "Cl112": -0.54, "H114": 0.49, "O116": -1.48, "H117": 0.7}, "gap_eV": {"r²SCAN+rVV10": 6.63, "HSE06-D3(BJ)": 7.69}, "dipole_e_Å": -0.11}, {"state": "the surface after the step", "is": "a minimum", "lengths_Å": {"B111–O116": 1.37, "H117–O105": 0.97, "O116–H117": 1.91}, "stiff_vibrations_per_cm": [1376, 1447, 3528, 3610, 3791], "bonded_neighbours_Å": {"O105": "H117 0.97, Si82 1.61", "B111": "O98 1.36, O116 1.37, O113 1.37", "O116": "H118 0.98, B111 1.37", "H117": "O105 0.97"}, "bader_charges_e": {"O105": -1.49, "B111": 2.39, "O116": -1.46, "H117": 0.68}, "gap_eV": {"r²SCAN+rVV10": 6.68, "HSE06-D3(BJ)": 7.75}, "band_edges_from_the_vacuum_eV": {"r²SCAN+rVV10": {"highest_filled": -8.09, "lowest_empty": -1.4}, "HSE06-D3(BJ)": {"highest_filled": -9.02, "lowest_empty": -1.27}}, "dipole_e_Å": 0.05}, {"state": "the leaving gas", "is": "a molecule of HCl", "lengths_Å": {"H114–Cl112": 1.28}, "stiff_vibrations_per_cm": [2970], "bonded_neighbours_Å": {"Cl112": "H114 1.28", "H114": "Cl112 1.28"}, "bader_charges_e": {"Cl112": -0.28, "H114": 0.28}, "homo_lumo_gap_eV": {"r²SCAN+rVV10": 7.8, "HSE06-D3(BJ)": 8.31}}]}, "structures": {"about": "Positions in Å of the reacting groups and the atoms that hold them, with the vacuum along +z. The slab is periodic in its plane, so two bonded atoms may be printed a cell apart. The minima and saddles are r²SCAN+rVV10's.", "the path's start": "Si82 3.42 2.73 12.78; O98 3.32 -1.25 13.67; O105 3.36 2.08 14.28; B111 3.39 -1.15 15.05; Cl112 1.81 -0.19 15.74; O113 3.65 -2.32 15.74; H114 2.55 1.63 14.56; O116 4.54 -0.08 15.39; H117 4.33 0.79 14.96; H118 5.40 -0.43 15.01", "the saddle": "Si82 3.43 2.72 12.78; O98 3.28 -1.44 13.83; O105 3.40 2.03 14.27; B111 3.65 -1.08 15.07; Cl112 1.45 0.69 15.75; O113 3.49 -1.88 16.13; H114 2.51 1.70 14.77; O116 4.50 0.10 15.20; H117 4.08 1.07 14.67; H118 5.41 -0.15 14.91", "the path's end": "Si82 3.50 2.86 12.78; O98 3.41 -1.71 13.93; O105 3.27 2.31 14.31; B111 3.22 -0.70 14.83; Cl112 1.15 3.05 15.99; O113 1.98 -0.43 15.29; H114 2.23 2.74 15.16; O116 4.30 0.07 15.23; H117 3.83 1.59 14.70; H118 5.16 -0.28 14.92"}, "run_times": ["search for the lowest product with the learned potential PET-MAD and D3(BJ), 3 runs (116 to 118 atoms): 471 to 541 s each on 16 vCPUs (AMD EPYC).", "first guesses at the step's saddles with the learned potential PET-MAD and D3(BJ), 3 runs (116 to 118 atoms): 339 to 441 s each on 16 vCPUs (AMD EPYC).", "relaxations with a learned potential, and not DFT, 4 runs (114 to 118 atoms): 33 to 71 s each on one shared H100.", "checks of the proposed structures with the learned potential PET-MAD and D3(BJ), 4 runs (116 to 118 atoms): 45 to 663 s each on 8 vCPUs (AMD EPYC).", "search for the step's paths with the learned potential PET-MAD and D3(BJ) (118 atoms): 4,021 s on 16 vCPUs (AMD EPYC).", "searches for saddles and their ends with a learned potential, and not DFT, 3 runs (118 atoms): 17 to 515 s each on one shared H100.", "single points of a molecule or a capped cluster in HSE06-D3(BJ), ωB97M-V, r²SCAN+rVV10, in a triple-zeta basis, in PySCF, 7 runs (2 to 15 atoms): 8 to 312 s each on 8 vCPUs (AMD EPYC, Intel Xeon).", "CCSD(T) of a molecule or a capped cluster in a triple-zeta basis, with MP2 in a quadruple-zeta one, in PySCF, 4 runs (2 to 13 atoms): 6 to 292 s each on 8 vCPUs (AMD EPYC, Intel Xeon).", "CCSD(T) of a molecule or a capped cluster in a triple-zeta basis, with MP2 in a quadruple-zeta one, in PySCF, 3 runs (15 atoms): 166 to 176 s each on 16 vCPUs (Intel Xeon)."]}